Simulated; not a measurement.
{"formula": "K4Cu3PdF12", "space_group": "P4_2/mmc", "property": "relaxed structure and formation energy", "method": {"name": "r²SCAN+U (U = 3 eV on Cu)", "program": "dft", "known_error": "On oxides, oxysalts and halides of mono- and divalent Cu in our tests, each left out of the fit of its elements' energies, it missed measured formation enthalpies by 0.02 eV per atom on average. Its competing phases and elements may have used any of our builds. Put on one zero, their energies agreed within 0.13 meV per atom in nine of ten, but about one magnetic run in fifty ended in another state."}, "notes": ["A learned potential took the relaxation's first steps, and DFT finished it. No distortion of lower symmetry was looked for, except any that an order of spins or orbitals brings, so the crystal may be unstable against one.", "The hull is built from a list of measured and predicted phases of these elements, in the same method. Most of those were relaxed by a learned potential and then loosely by DFT, which in a few left the potential's cell as it was.", "The energies of the metals with a U, and of O₂, F₂ and Cl₂, each have a shift that is fitted to measured formation enthalpies.", "A label such as Cu1 counts that element's sites, in the structure's order.", "The formation energy is relative to bcc K, Cu's fitted energy, fcc Pd (ferromagnetic in r²SCAN, unlike the real metal; the moments lower that metal by about 10 meV per Pd atom) and F₂'s fitted energy.", "Our list of phases has no other structure of this formula, so none was compared.", "r²SCAN+U can choose the wrong magnetic order, or give one to a crystal that really has none.", "Where Cu is beyond divalent, the gap and the moments can be false: r²SCAN with a U gave both to LaCuO₃, whose films are paramagnetic metals (Wang et al., arXiv:2504.07369, 2025).", "With a U, an order of the d orbitals can distort a crystal far more than it really does."], "caution": "Some of these results are doubtful; see the notes after them.", "values": {"formation_energy_eV_per_atom": -2.33, "energy_above_hull_meV_per_atom": 15, "band_gap_eV": 1.12, "density_g_per_cm3": 4.1, "volume_Å3_per_atom": 13.79, "magnetic_order": "antiferromagnetic", "kind_of_order_is_decided_in_this_method": null, "net_moment_μB_per_formula_unit": 0.0, "dimensions_of_bonding": 3, "is_polar": false, "nearest_neighbours_Å": {"Cu–F": 1.89, "Pd–F": 2.07, "K–F": 2.86}, "neighbours": {"K": "12 F at 2.86 to 2.97 Å [KF₁₂ cuboctahedron]", "Cu1": "6 F (2 at 1.89, 2 at 2.03 and 2 at 2.05 Å) [CuF₆ octahedron]", "Cu2": "6 F (2 at 1.91, 2 at 2.03 and 2 at 2.20 Å) [CuF₆ octahedron, uneven bonds]", "Cu3": "6 F (4 at 1.92 and 2 at 2.23 Å) [CuF₆ octahedron, uneven bonds]", "Pd": "6 F (2 at 2.07, 2 at 2.14 and 2 at 2.21 Å) [PdF₆ octahedron]", "F1 and F2": "2 Cu at 2.03 Å (180° apart) and 4 K at 2.86 to 2.97 Å", "F3, F4 and F5": "1 Cu at 1.91 to 2.05 Å, 1 Pd at 2.07 to 2.21 Å (Cu–F–Pd 180°) and 4 K at 2.86 to 2.93 Å", "F6 and F7": "2 Cu (1 at 1.89 to 1.92 and 1 at 2.20 to 2.23 Å) (180° apart) and 4 K at 2.87 to 2.92 Å"}, "shortest_distances_of_other_pairs_Å": {"K–Cu": 3.51, "K–Pd": 3.55}, "lowest_mixture_of_other_formulas": [{"formula": "KCuF3", "space_group": "I4/mcm", "share_of_atoms": 0.75, "formation_energy_eV_per_atom": -2.417, "structure_is_from": "the Materials Project"}, {"formula": "KPdF3", "space_group": "Pm-3m", "share_of_atoms": 0.25, "formation_energy_eV_per_atom": -2.133, "structure_is_from": "the Materials Project"}], "energy_above_that_mixture_meV_per_atom": 15}, "structure": {"cell": {"a": 8.241, "c": 8.119}, "sites": [["K", "8n", 0.2453, 0.2453, 0.25], ["Cu", "2a", 0, 0, 0], ["Cu", "2b", 0.5, 0.5, 0], ["Cu", "2c", 0, 0.5, 0], ["Pd", "2d", 0, 0.5, 0.5], ["F", "2e", 0, 0, 0.25], ["F", "2f", 0.5, 0.5, 0.25], ["F", "4i", 0, 0.5, 0.2366], ["F", "4j", 0.249, 0, 0], ["F", "4k", 0.2684, 0.5, 0.5], ["F", "4l", 0.2293, 0, 0.5], ["F", "4m", 0.2336, 0.5, 0]], "relaxed_in": "r²SCAN+U (U = 3 eV on Cu)", "before_relaxation": {"source": "a calculated one from the Alexandria database", "space_group": "Im-3m", "cell": {"a": 8.262}, "sites": [["K", "8c", 0.25, 0.25, 0.25], ["Cu", "6b", 0, 0.5, 0.5], ["Pd", "2a", 0, 0, 0], ["F", "12d", 0.25, 0, 0.5], ["F", "12e", 0.2565, 0, 0]]}}, "notes_on_the_results": {"notes": ["The crystal's relaxation began in space group Im-3m with 20 atoms in the primitive cell, and didn't keep that symmetry.", "Through its 6 F, each Cu shares corners with 4 Cu (Cu–F–Cu 180°) and 2 Pd. Through its 6 F, Pd shares corners with 6 Cu. That count leaves out K.", "In rougher runs, whose k-points may differ, another magnetic order lies only 1.0 meV per Cu or Pd atom above the one that is given, and has a gap in r²SCAN+U that is about 0.4 eV narrower.", "Occupations of the d shells' natural orbitals, out of 1 for each spin, with U = 3 eV on Cu: Cu1, majority 1.00 × 3, 0.99, 0.98 and minority 1.00 × 3, 0.99, 0.21; Cu2, majority 1.00 × 3, 0.99, 0.98 and minority 1.00 × 3, 0.99, 0.23; Cu3, majority 1.00 × 3, 0.99, 0.98 and minority 1.00 × 3, 0.99, 0.24.", "The electrons with a U may settle in several states, and this is the lowest that a search found in this cell. The orbitals with a U have less symmetry than the starting structure, and the atoms were free to follow.", "Whether the band gap is direct is left open, since the calculated cell is nearly 8 copies of a smaller one, whose bands it folds together.", "The crystal has moments on Pd, which has no U, and in our tests on such compounds the gap in r²SCAN+U was typically a third of HSE06's."]}, "run_times": {"relaxation_and_ground_state": ["The learned potential PET-MAD, first guess at the structure, which DFT may not use (20 atoms): 14 s on 4 vCPUs (AMD EPYC).", "r²SCAN+U single point, 13 runs: from 13 s (20 atoms, 4×4×4 k-mesh, light settings) to 74 s (20 atoms, 6×6×6 k-mesh, spin-polarised) on 4 vCPUs (Intel Xeon), summing to 7.5 min.", "r²SCAN+U single point, 9 runs (40 atoms, spin-polarised): from 20 s (32 k-points, light settings) to 1.7 min (5×5×5 k-mesh) on 16 vCPUs (Intel Xeon), summing to 6.3 min.", "r²SCAN+U search for the lowest filling of the orbitals, 4 runs (spin-polarised, light settings): from 21 s to 15 min (both of those: 40 atoms, 4 k-points) on 4 vCPUs (Intel Xeon), summing to 25 min.", "r²SCAN+U search for the lowest filling of the orbitals (40 atoms, 4 k-points, spin-polarised, light settings): 35 s on 16 vCPUs (Intel Xeon).", "r²SCAN+U relaxation, 5 runs (spin-polarised): from 16 s (20 atoms, 4×4×4 k-mesh, 5 steps) to 88 s (40 atoms, 36 k-points, 9 steps) on 16 vCPUs (Intel Xeon), summing to 3.8 min.", "r²SCAN+U relaxation, 3 runs (40 atoms, spin-polarised): from 43 s (3×3×3 k-mesh, 2 steps) to 1.7 min (3×3×3 k-mesh, 5 steps) on 16 vCPUs (Intel Xeon), summing to 3.4 min.", "r²SCAN+U single point, 4 runs (40 atoms, spin-polarised): from 19 s (3×3×3 k-mesh, light settings) to 78 s (5×5×5 k-mesh) on 16 vCPUs (Intel Xeon), summing to 3.2 min.", "r²SCAN+U single point with band energies, 3 runs (40 atoms, 5×5×5 k-mesh, spin-polarised): from 2.5 min (bands at 46 k-points) to 6.9 min (bands at 83 k-points) on 16 vCPUs (Intel Xeon), summing to 13 min.", "Together these used 10 vCPU-hours."]}}